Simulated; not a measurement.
{"formula": "RaMn(CO3)F2", "space_group": "P6_3/m", "property": "Bader charges", "method": {"name": "r²SCAN+U (U = 1.7 eV on Mn), with Bader's analysis of the density", "program": "our DFT code", "known_error": "In our tests on over 100 crystals, our DFT code's and VASP's mean charges of an element differed by 0.01 e in the median, and by about 0.3 e at most, in perchlorates, where our DFT code's match a calculation with all the electrons."}, "notes": ["A Bader charge is not an oxidation state: in a salt it's usually smaller, and in an alloy it also counts how the atoms share the space.", "Our own script averages the atoms' charges, and gives any maximum of the density on a bond between two like atoms of a non-metal or metalloid to those atoms.", "The values leave out spin–orbit coupling.", "The remaining notes are on the crystal's structure and ground state.", "Nearly all the compounds of Ra from which the hull is built are copies of like elements' compounds, so a missing competing phase is likelier than usual.", "In our tests on oxides of divalent Mn or Ni, the gap in r²SCAN with a U was mostly too narrow, by up to 1.8 eV.", "r²SCAN+U can choose the wrong magnetic order, or give one to a crystal that really has none."], "values": {"mean_charges_e": {"Ra": 1.76, "Mn": 1.58, "C": 2.37, "O": -1.34, "F": -0.85}, "mean_basin_volumes_Å3": {"Ra": 26.2, "Mn": 10.2, "C": 2.9, "O": 13.3, "F": 14.6}}, "structure": {"cell": {"a": 4.971, "c": 10.152}, "sites": [["Ra", "2b", 0, 0, 0], ["Mn", "2c", "1/3", "2/3", 0.25], ["C", "2d", "2/3", "1/3", 0.25], ["O", "6h", 0.378, 0.124, 0.25], ["F", "4f", "1/3", "2/3", 0.0474]], "relaxed_in": "r²SCAN+U (U = 1.7 eV on Mn)", "starting_structure": "a guess, made by putting other elements into another crystal's structure, with its cell estimated from like compounds, by learned potentials and a fit to DFT's volumes"}, "ground_state": {"method": "r²SCAN+U", "program": "our DFT code", "energy_above_hull_meV_per_atom": 0, "magnetic_order": "antiferromagnetic"}, "run_times": {"this_property": ["Our DFT code, r²SCAN+U single point with Bader charges (32 atoms, 128 k-points, spin-polarised): 2.5 min on 16 vCPUs (Intel Xeon)."]}}